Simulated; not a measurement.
{"formula": "CuAlS2", "space_group": "I-42d", "property": "point defect", "of": {"defect": "S vacancy"}, "method": {"name": "r²SCAN supercell at one k-point, searched from several starting structures in PBEsol, corrected for its size, and set against HSE06's band edges", "program": "VASP 6.6.1, with our DFT code for the band edges and the permittivity, and pydefect 0.10.1 for the correction", "known_error": "Seven anion vacancies' levels were 0.6 eV from measured ones on average; formation energies were 0.5 eV off for Schottky and Frenkel pairs, nearly all in halides, and a like calculation of neutral oxygen vacancies was 0.8 eV off."}, "notes": ["Charges from +2 to −4 were calculated, in a supercell of 48 atoms whose images lie 9.9 Å apart. There, at one mean-value k-point, away from Γ, VASP relaxed 19 defect structures with PBEsol, and then, with r²SCAN, the best at each charge that the defect held. A relaxation stops, often at its first step in the second functional, once it is predicted to gain under 4 meV more in the first or 8 meV in the second, and that gain is counted. One that runs out of steps may have up to 50 meV left. The size correction (after Kumagai and Oba) uses a static permittivity of 7.8 to 8.1 by axis.", "The remaining notes are on the crystal's structure and ground state.", "r²SCAN puts Cu's and Ag's filled d levels too high, so such a compound's gap is typically 0.6 to 1.1 eV too narrow, and can close."], "caution": "Some of these results are doubtful; see the notes after them.", "values": {"host_band_gap_eV": 3.16, "stable_charges": [2, 0, -1], "transition_levels": [{"charges": "+2/0", "above_valence_band_eV": 0.56, "below_conduction_band_eV": 2.59}, {"charges": "0/-1", "above_valence_band_eV": 2.23, "below_conduction_band_eV": 0.93}], "formation_energy_with_fermi_level_at_valence_band_top_eV": {"+2": 1.09, "0": 2.21, "-1": 4.44, "-2": 7.67, "-3": 11.52}, "formation_energy_with_fermi_level_in_mid_gap_eV": 2.21, "growth_for_these_energies": {"favours_the_defect": "most", "chemical_potentials_from_elements_at_0_K_eV": {"S": -1.47}, "in_equilibrium_with": ["elemental Cu", "solid CuAl₅S₈ from the Materials Project"]}, "opposite_growth": {"chemical_potentials_from_elements_at_0_K_eV": {"S": 0.0}, "in_equilibrium_with": ["elemental S"], "adds_to_formation_energy_eV": 1.47}, "unpaired_electrons": {"+2": 0, "0": 0, "-1": 1}, "capture_of_a_carrier": {"charge_before": -1, "captures": "hole", "zero_phonon_line_eV": 2.23, "relaxation_energy_eV": 0.31, "mean_phonon_energy_meV": 31, "huang_rhys_factor": 10.2, "classical_barrier_to_nonradiative_capture_eV": 2.91, "emission_peak_if_radiative_eV": 1.91, "emission_width_at_300_K_eV": 0.32}}, "structure": {"cell": {"a": 5.294, "c": 10.478}, "sites": [["Cu", "4a", 0, 0, 0], ["Al", "4b", 0, 0, 0.5], ["S", "8d", 0.2568, 0.25, 0.125]], "relaxed_in": "r²SCAN", "starting_structure": "a measured one from the Crystallography Open Database"}, "ground_state": {"method": "r²SCAN", "program": "our DFT code", "energy_above_hull_meV_per_atom": 0, "magnetic_order": "none"}, "notes_on_the_results": {"notes": ["Aligned by the mean electrostatic potential, HSE06's valence-band top lies 0.82 eV below r²SCAN's, and its conduction-band bottom 0.04 eV above r²SCAN's, whose gap is 2.29 eV with the supercell's settings. Unless it is said below, a deep level stays put while those edges move, so its depth changes by that edge's shift.", "The level (+2/0) takes more than one electron at once (negative U), and there the charge +1 lies 1.18 eV higher.", "At a charge of +2, one Al atom nearby moves 1.0 Å away from the site, and then has 3 S at 2.19 to 2.22 Å, while one other Al atom moves 0.9 Å away from the site. At a charge of 0, its 2 nearest Al (at first 2.26 Å away) move about 0.3 Å inwards, and its 2 nearest Cu (at first 2.31 Å away) move about 0.8 Å inwards. At a charge of −1, with one unpaired electron and 62% of the atoms' spin on two Cu and two Al, one Cu atom nearby moves 1.1 Å towards the site, and then has 1 Cu at 2.47 Å, 2 Al at 2.48 to 2.72 Å and 2 S at 2.60 Å, while one other Cu atom moves 0.9 Å towards the site.", "At a charge of −2 it or the atoms near it can rearrange, but the best such structure that was found misses being stable by 0.08 eV where it comes nearest: one Cu atom nearby moves 1.1 Å, and then has 2 S at 2.35 to 2.51 Å, 1 Cu at 2.37 Å and 1 Al at 2.59 Å.", "At a charge of −1 the defect can capture a hole from the valence-band top, which frees 2.23 eV. The atoms then move, by 4.1 amu^½ Å in mass-weighted distance, and give 0.31 eV to phonons, so the emission peaks at 1.91 eV. Of that relaxation, 0.08 eV is the correction for the cell's size, mostly for the ions' polarisation beyond it. The motion and its forces are only those within the cell. By the forces that set off that motion, the phonons' mean energy is 31 meV, and so the Huang–Rhys factor is 10. That makes the band 0.23 eV wide at half its height in the cold, and 0.32 eV at 300 K. The two states' parabolas cross 2.9 eV up, which is the classical barrier to capture without light. Any error in HSE06's gap passes into these energies. Stiff modes rule the phonons' mean energy, so the Huang–Rhys factor is a lower bound. In our tests in GaN, this method's emission peaks were 0.15 to 0.9 eV too low.", "With the Fermi level at the valence-band top, the formation energy is 2.83 eV at a charge of +1 and 15.93 eV at −4. By these runs those charges are never stable, and in a larger cell the defect may not keep −4.", "The size correction reaches 2.7 eV, so the energy at a charge of −3 is less sure. The level (+2/0) lies inside r²SCAN's own valence band, and would leave the gap if it moved with that edge to HSE06's. Only the nearest neighbours are listed, so longer bonds may be left out. HSE06 often makes so wide a gap too narrow, by a few tenths of an eV or, in the widest, by over 2 eV, so levels may lie further from one edge or both than is given, and one just inside the true gap may be missed. The edges' error also passes into the formation energies of charged states, and of those with a shallow or localised carrier."]}, "run_times": {"this_property": ["Our DFT code, r²SCAN single point (8 atoms, 75 k-points): 2 s on 4 vCPUs (AMD EPYC).", "Our DFT code, HSE06 single point with band energies (8 atoms, 75 k-points, bands at 2 k-points): 17 s on 16 vCPUs (AMD EPYC).", "Our DFT code, r²SCAN single point with band energies (8 atoms, 147 k-points, bands at 4 k-points): 3 s on 4 vCPUs (AMD EPYC).", "Our DFT code, r²SCAN DFPT Γ-point phonons, permittivity and Born charges with their ground state (8 atoms, 5×5×5 k-mesh, 6×6×6 k-mesh for the field's response in a reduced basis): 66 s on 16 vCPUs (AMD EPYC).", "pydefect, finite-size charge corrections, 23 runs: 1 to 3 s each on 4 vCPUs, summing to 48 s.", "Its runs, timed or not, include those on the perfect crystal, and any on an element, but not those behind its hull of competing phases."]}}